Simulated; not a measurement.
{"material": "amorphous Si₃₀Ge₁₈Te₃₆Se₁₆", "nominal_atomic_percent": {"Ge": 18.0, "Se": 16.0, "Si": 30.0, "Te": 36.0}, "how_its_cells_were_made": "A learned potential (a NEP) cooled 6 melts of about 100 atoms (starting temperature 1200 K) at 0.7 K/ps, under 0.3 GPa, and another, PET-MAD, annealed them. VASP, in r²SCAN+rVV10 without spin, then relaxed each glass's atoms and volume at 0 K. The melts were cooled under a load, which was chosen to bring six trial glasses near their measured densities. So fast a quench leaves more disorder than a real glass has, and the composition may really crystallise or unmix.", "cell": "Number 3 of 6. One cell's values scatter about the glass's.", "atoms_in_the_cell": {"Ge": 18, "Se": 16, "Si": 30, "Te": 36}, "structure": {"method": "A learned potential's quench, last relaxed in r²SCAN+rVV10 by our DFT code.", "cubic_cell_side_angstrom": 14.524, "positions_angstrom": {"Ge": [[3.05, 12.93, 11.11], [13.36, 5.22, 2.46], [5.77, 2.05, 3.67], [11.78, 3.23, 2.75], [8.98, 0.7, 1.23], [5.07, 5.78, 8.29], [1.2, 10.87, 8.17], [6.84, 12.68, 8.59], [9.79, 11.21, 5.86], [11.14, 6.7, 4.89], [13.62, 5.76, 5.46], [4.01, 7.72, 12.19], [7.12, 8.52, 6.81], [7.3, 2.77, 7.0], [7.76, 2.67, 9.42], [5.54, 11.27, 0.34], [4.6, 1.34, 9.58], [11.3, 3.42, 13.75]], "Se": [[10.45, 10.46, 8.13], [0.42, 11.23, 1.9], [11.34, 6.91, 2.41], [0.11, 0.21, 1.59], [6.78, 5.08, 6.68], [9.41, 5.03, 4.72], [13.25, 9.38, 4.49], [7.79, 4.68, 13.05], [14.04, 7.03, 7.85], [2.72, 12.89, 8.34], [9.99, 8.15, 13.56], [1.58, 7.62, 2.96], [4.55, 5.53, 14.11], [12.54, 11.05, 13.63], [12.26, 7.55, 10.91], [3.78, 4.68, 2.94]], "Si": [[8.03, 4.27, 0.81], [4.16, 3.74, 0.89], [13.63, 9.83, 0.7], [11.84, 2.15, 10.31], [9.95, 3.52, 10.11], [10.0, 2.94, 1.19], [8.37, 9.62, 12.91], [9.92, 4.64, 12.19], [2.83, 8.97, 14.08], [12.18, 9.07, 2.43], [13.48, 1.53, 3.09], [10.78, 11.87, 0.34], [10.17, 6.9, 11.66], [8.82, 11.36, 9.42], [4.4, 9.68, 3.6], [12.0, 0.63, 8.5], [13.23, 1.63, 6.79], [0.81, 9.7, 3.54], [4.86, 6.38, 1.74], [9.13, 1.71, 5.73], [0.88, 14.2, 8.97], [1.99, 1.41, 2.15], [9.0, 11.86, 13.31], [12.4, 3.82, 6.46], [3.48, 8.36, 1.84], [3.42, 9.42, 10.58], [7.84, 9.6, 10.64], [12.84, 5.85, 9.5], [1.8, 6.66, 8.53], [10.77, 3.2, 4.91]], "Te": [[6.93, 13.2, 13.83], [7.01, 11.2, 6.2], [2.37, 2.4, 14.4], [11.36, 14.09, 1.3], [1.81, 6.3, 10.98], [0.43, 8.21, 13.82], [3.2, 8.86, 8.09], [8.04, 0.34, 3.87], [1.15, 1.47, 7.26], [9.23, 8.59, 5.04], [12.59, 0.04, 4.93], [13.9, 3.73, 10.35], [9.67, 0.03, 7.61], [10.19, 12.56, 11.22], [2.78, 4.92, 7.08], [7.33, 6.2, 2.31], [3.9, 0.09, 3.06], [6.28, 2.32, 0.9], [6.11, 11.39, 2.9], [5.52, 3.88, 10.21], [13.41, 4.82, 14.34], [10.77, 5.11, 8.15], [6.22, 8.89, 14.0], [0.9, 3.02, 3.82], [10.0, 10.31, 2.16], [8.26, 7.22, 9.97], [3.08, 11.57, 14.05], [1.17, 0.34, 11.36], [11.74, 1.11, 12.57], [5.27, 7.74, 4.93], [5.25, 1.24, 6.88], [2.53, 10.98, 4.84], [5.61, 10.91, 10.48], [7.02, 0.56, 10.7], [1.29, 10.78, 10.97], [13.19, 12.91, 8.73]]}}, "density": {"method": "The volume that VASP's r²SCAN+rVV10 gave after the learned potential's quench.", "known_error": "It was about 4% under the measured density in 32 chalcogenide glasses and films.", "g_per_cm3": 4.34}, "thermal_conductivity": {"method": "Calculated by the harmonic theory of Allen and Feldman, in r²SCAN+rVV10 without spin, by our plane-wave PAW DFT code. That relaxed the cell's atoms again at its volume, to 0.003 eV/Å, and found its force constants by perturbation theory, at 300 eV and Γ. They were interpolated to 4×4×4 wavevectors, with the long-ranged forces of the Born charges. A mode's diffusivity sums its couplings to the others by the heat flux, and we gave that sum's delta function a Gaussian's standard deviation of 0.43 meV, which is four spacings of the lower half of the modes. The modes have Bose–Einstein statistics, and the structure is frozen at every temperature. Anharmonicity, the long free paths of sound waves, any electrons' heat and a film's interfaces are left out.", "known_error": "It usually reads low, and it failed its check on changes. For about 35 chalcogenide glasses and films at room temperature, it gave a median of about 0.75 of the measured value, and 0.6 to 1.15 for eight in ten. Most bulk selenides read about 0.7, as did Ge₂Sb₂Te₅, the best-measured film, while one laboratory's films and two Te-rich glasses mostly read high. It followed the changes among bulk Ge–Ga–Se glasses, but among like tellurides it did worse than assuming none. Other temperatures are unchecked, and many such glasses soften or crystallise below 600 K.", "at_300_k_w_per_m_k": 0.146, "along_x_y_and_z_at_300_k_w_per_m_k": [0.159, 0.131, 0.149], "by_temperature_w_per_m_k": {"100 K": 0.131, "150 K": 0.139, "200 K": 0.143, "250 K": 0.145, "300 K": 0.146, "400 K": 0.147, "500 K": 0.148, "600 K": 0.148}}, "dielectric_response": {"method": "Perturbation theory in r²SCAN+rVV10 by our DFT code, on one shifted k-point, with the ions' part from the harmonic modes at Γ. One soft mode can dominate that part in a cell.", "known_error": "These weren't checked against measurements, and defect levels in a quenched cell's gap can inflate them. In 99 chalcogenide cells the electronic constant was a median 6% above that of a method in VASP, and the static one 9%. In this cell, the program warned that the k-points may be too few for this response.", "electronic_dielectric_constant": 10.5, "static_dielectric_constant": 15.9, "mean_born_charges_e": {"Ge": 1.5, "Se": -1.61, "Si": 1.48, "Te": -1.27}}, "run_times": ["r²SCAN+rVV10 relaxation, perturbation theory with a field and Allen–Feldman sums in our DFT code (100 atoms): 825 s on 16 vCPUs (AMD EPYC)."]}